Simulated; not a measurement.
{"fragment": "CO", "formula": "CO", "covered_by": "CO*, 8 in the cell, or 7.1 a nm²", "face": "Mo(110)", "about": "Part of a network of reactions for the thermal atomic layer deposition of Mo on itself. The slab was cut from the crystal at rev-vdW-DF2's lattice (a = 3.149 Å), and is 6.7 Å thick, with its lowest 50% of atoms held. In rev-vdW-DF2's tests of this slab with Cl, CO and an adatom, a finer k-mesh than the energies' moved an energy of adsorption by up to 0.03 eV (1.5%), a wider cell (where the site was the same) by 0.02 eV (0.8%), and more held layers by 0.02 eV (0.9%), where the percentages are of those energies' mean size. ", "method": "Plane-wave PAW DFT in our DFT code. rev-vdW-DF2 made the structures and vibrations, from starts that learned potentials proposed, and r²SCAN+rVV10, optB88-vdW and RPBE are single points on those structures. optB88-vdW is close kin to rev-vdW-DF2, so their agreement shows little. RPBE has no dispersion, so it binds large fragments too weakly, to the slab and to each other. A star marks what is adsorbed. Energies are electronic, with no zero-point energy unless they say so. PET-MAD ran with D3 dispersion. The slab is Mo64, with its lowest 32 atoms held, in a cell of 1.12 nm² by 22.5 Å, with a dipole correction. Its k-mesh is 2×2 shifted for structures and 3×3 for energies, which are extrapolated from a Gaussian smearing of 0.2 eV. Each energy had a search for lower electronic states. rev-vdW-DF2's also tested for a magnet, and the other methods have spin only where it found one. In a bond or a structure the slab's atoms are marked (s) and the layer's (l), and z is from the slab's highest atom under the layer alone. Atoms count as bonded within 1.22 times the sum of their covalent radii plus 0.1 Å, and hollows of different stacking aren't told apart. Wavenumbers are with the slab held still, so by the reduced mass the stretch of a bond to one of its atoms is too low, by up to about half where that atom is much the lighter. The layer is held still too, so the stretch of a heavy atom's bond to one of its light atoms can be several times too low. The layer's copies are spectators, and whatever the equation names is added to them. Every structure has that same count, which stay whole on the slab but are arranged anew, and its energy is taken against the layer alone, as its own search arranged it, which needn't be the lowest way. What is added can squeeze the spectators into the rest of a small cell, which can cost more than on a wide face at this coverage. Only a metal atom that is added, bare or in a complex, may bond to spectators, and not if one of its ligands is their like. Any other bond to one counts as another species, and so as another step. Whether such a layer would form, or last at a process's temperature, isn't tested here.", "the_layer_alone_in_rev-vdW-DF2": {"copies_by_their_bonds": {"C to 3 Mo": 8}}, "known_errors": ["Against 9 binding energies of H, O and small molecules on Ru, Rh and Ir, derived from measurements, the mean absolute error was 0.33 eV (29% of the mean size) in rev-vdW-DF2, 0.49 (43%) in r²SCAN+rVV10, 0.33 (29%) in optB88-vdW and 0.29 (25%) in RPBE. In rev-vdW-DF2, all of them were too strong. RPBE's error is mostly that of NH₃ and two alkanes, which it binds too weakly or not at all. In rev-vdW-DF2, 7 differences between them of over 0.2 eV (0.61 on average) were 25% off, and 100% had the right sign. So rev-vdW-DF2 missed our pass mark (0.2 eV and 25%, with differences under 50% off and 85% right in sign). Trends between faces are barely tested. No measured case had a halogen, a precursor or a large ligand, or was on Mo or a compound.", "That check is of clean faces. Among spectators only two values were checked, water's binding among O on Ru and CO's barrier to burning among O on Rh (with 0.44 of a layer, against the measured 0.5), and the mean absolute error was 0.18 eV (20% of the mean size) in rev-vdW-DF2, 0.33 (37%) in r²SCAN+rVV10, 0.18 (21%) in optB88-vdW and 0.27 (30%) in RPBE. These are too few for a pass.", "A lower arrangement may exist. A fragment that is no step's reactant has seldom had such a start.", "Of 161 random states and tops on covered faces, a search twice as long from another seed found one lower by over 0.1 eV for 29 (18%), by 1.12 eV at most, and only a higher one for 25. It found one for 1 of the 2 that had none.", "In 14 random cases with no spin in the narrower cells, VASP's r²SCAN+rVV10 gave the saddles' heights over their two ends within 0.008 eV of this program's on average (1.0% of their mean size), and 0.04 eV at worst."], "search": "The learned potential PET-MAD relaxed 56 starts, and then 48 changes to the lowest. Another learned potential relaxed the lowest again. DFT relaxed 5 of the proposed structures.", "reaction": "CO(g) → CO*", "its_energy_eV": {"covered": {"rev-vdW-DF2": -1.62, "r²SCAN+rVV10": -1.82, "optB88-vdW": -1.65, "RPBE": -1.01, "range": "0.81 eV, 53% of their mean size (0.20 eV without RPBE)", "signs": "agree"}, "clean": {"rev-vdW-DF2": -1.97, "r²SCAN+rVV10": -2.17, "optB88-vdW": -1.91, "RPBE": -1.45}}, "rise_from_the_clean_face_eV": {"rev-vdW-DF2": 0.35, "r²SCAN+rVV10": 0.34, "optB88-vdW": 0.26, "RPBE": 0.44, "range": "0.18 eV, 52% of their mean size (0.09 eV without RPBE)", "signs": "agree"}, "in_rev-vdW-DF2": {"bonded": "C to 3 Mo", "bonded_on_the_clean_face": "C to 2 Mo; O to 1 Mo", "bonds_to_the_slab_Å": {"C1–Mo(s)": [2.06, 2.38, 2.57]}, "own_bonds_Å": {"C1–O2": 1.19}, "bader_charge_e": -0.63, "bader_charges_e": {"C1": 0.42, "O2": -1.05}, "work_function_eV": {"the_layer_alone": 6.35, "with_it": 6.29}, "wavenumbers_cm-1": "88 109 329 336 370 1722", "to_the_nearest_spectators_Å": ["C1–C(l) 2.75", "O2–O(l) 3.14", "C1–C(l) 3.39"], "structure_Å": "C1 0.00 0.00 1.47; O2 0.21 0.47 2.54; Mo(s) -0.70 -1.26 0.00; Mo(s) -1.61 1.28 -0.07; Mo(s) 1.10 1.34 -0.17; C(l) -1.34 -2.40 1.56; O(l) 3.04 1.79 2.95; C(l) 2.91 -1.73 1.70"}, "run_times": ["a search for a fragment's layers with the learned potential PET-MAD (104 atoms): 2,762 s on 16 vCPUs (AMD EPYC).", "anneals by molecular dynamics, and relaxations with a learned potential, and not DFT (80 atoms): 121 s on one shared H100.", "relaxations with a learned potential, and not DFT, 2 runs (80 to 82 atoms): 1 to 2 s each on one shared H100.", "rev-vdW-DF2 relaxation of a slab in our DFT code, 9 runs (80 to 82 atoms): 62 to 285 s each on 16 vCPUs (AMD EPYC, Intel Xeon).", "rev-vdW-DF2 single point on a slab in our DFT code, with a search for lower electronic states, 4 runs (80 to 82 atoms): 67 to 1,065 s each on 16 vCPUs (AMD EPYC, Intel Xeon).", "a search for a fragment's poses with the learned potential PET-MAD (66 atoms): 71 s on 16 vCPUs (AMD EPYC).", "a search for a fragment's poses among spectators with the learned potential PET-MAD (82 atoms): 285 s on 16 vCPUs (AMD EPYC).", "r²SCAN+rVV10 single point on a slab in our DFT code, with a search for lower electronic states, 2 runs (80 to 82 atoms): 118 to 215 s each on 16 vCPUs (AMD EPYC, Intel Xeon).", "optB88-vdW single point on a slab in our DFT code, with a search for lower electronic states, 2 runs (80 to 82 atoms): 43 to 167 s each on 16 vCPUs (AMD EPYC, Intel Xeon).", "RPBE single point on a slab in our DFT code, with a search for lower electronic states, 2 runs (80 to 82 atoms): 37 to 105 s each on 16 vCPUs (AMD EPYC, Intel Xeon).", "rev-vdW-DF2 force constants of an adsorbate by finite differences in our DFT code (82 atoms): 595 s on 16 vCPUs (Intel Xeon)."]}